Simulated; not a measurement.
{"formula": "BaAuSb", "space_group": "P6_3/mmc", "property": "electric field gradients and quadrupole couplings", "method": {"name": "r²SCAN+rVV10", "program": "dft", "known_error": "These runs use's own PAW data, which differ from the ground state's."}, "notes": ["The gradients are for atoms at rest. Vzz is the tensor's principal value of largest size. A coupling is the size of eQVzz/h, for the isotope's tabulated quadrupole moment Q (Stone, IAEA, INDC(NDS)-0833, 2021).", "Spin–orbit coupling is left out, which can move the gradients at and beside Au and Sb. In our tests it moved some heavy elements' by next to nothing, and Bi's in Bi₂Se₃ by over half."], "caution": "Some of these results are doubtful; see the notes after them.", "values": {"sites": {"Ba": {"Vzz_1e21_V_per_m2": -1.19, "asymmetry": 0.0, "isotope": "137Ba", "quadrupole_coupling_size_MHz": 6.77, "highest_NQR_line_MHz": 3.38}, "Au": {"Vzz_1e21_V_per_m2": 42.8, "asymmetry": 0.0, "Vzz_axis": "along c", "isotope": "197Au", "quadrupole_coupling_size_MHz": 566, "highest_NQR_line_MHz": 283}, "Sb": {"Vzz_1e21_V_per_m2": -25.6, "asymmetry": 0.0, "isotope": "121Sb", "quadrupole_coupling_size_MHz": 337, "highest_NQR_line_MHz": 101}}}, "structure": {"cell": {"a": 4.779, "c": 9.303}, "sites": [["Ba", "2a", 0, 0, 0], ["Au", "2c", "1/3", "2/3", 0.25], ["Sb", "2d", "1/3", "2/3", 0.75]], "relaxed_in": "r²SCAN+rVV10", "starting_structure": "a measured one from the Crystallography Open Database"}, "ground_state": {"method": "r²SCAN+rVV10", "program": "dft", "energy_above_hull_meV_per_atom": 0, "magnetic_order": "none"}, "notes_on_the_results": {"notes": ["By Löwdin's projections in the DFT code, Au's d orbitals hold 9.70 electrons, and dxy + dx²−y² − (dxz + dyz)/2 − dz² is −0.04, with z along the axis of Vzz. These counts move charge from anions to cations, so they compare only between sites with like neighbours, and to about 0.03 electron. A positive imbalance makes Vzz more positive, but uneven p orbitals, which aren't counted, often outweigh it.", "The gradient at Au is less sure than the known error says. Those of linear gold(I) were 11 to 38% too small, and those of square-planar gold(III) up to 1.9 mm/s off, most of all where the measured one is near zero.", "At Ba and Sb, a coarser mesh of k-points may change the gradient by up to a quarter, or by 0.04 × 10²¹ V/m² where it is small.", "The remaining notes are on the crystal's structure and ground state.", "Learned potentials relaxed some other structures of this formula and put them higher, and DFT didn't calculate them, so one may still be lower."]}, "run_times": {"this_property": ["r²SCAN+rVV10 single point with electric field gradients (6 atoms, 2,601 k-points): 37 s on 4 vCPUs (Intel Xeon).", "r²SCAN+rVV10 single point with electric field gradients on a coarser k-mesh as a check (6 atoms, 1,183 k-points): 42 s on 4 vCPUs (Intel Xeon).", "r²SCAN+rVV10 single point (6 atoms, 726 k-points): 10 s on 4 vCPUs (AMD EPYC).", "Together these used 5.9 vCPU-minutes."]}}